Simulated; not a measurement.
{"property": "energy of a planar fault", "host": "Au", "host_structure": "fcc", "fault": "intrinsic stacking fault on (1 1 1)", "condition": "+3% of normal strain", "series": ["The intrinsic stacking fault on (1 1 1) in fcc Au, by normal strain"], "definition": "The energy is the excess over the perfect crystal, for each unit of the fault's area. The strain lies along the normal, with the plane's lattice held. Every functional's energy is at r²SCAN's constant normal stress, and counts the work done against that, which is most of the strain's effect, so their agreement on it says little.", "method": "r²SCAN, with plane waves and PAW, in a periodic cell of 11 atoms with no vacuum, and one fault in its 27 Å. The stacking defines the structure, so none was searched for. The atoms and the cell relaxed along the normal, keeping the threefold symmetry. The plane waves faded out smoothly about a cutoff of 420 eV, with Gaussian smearing of 0.2 eV, and energies are taken to zero width. It was relaxed on 21×21×3 k-points, and its energy is on 38×38×4. The DFT code's search for lower electronic states ran on each final structure, and included magnetic ones. PBEsol, RPBE and LDA repeated it as single points on r²SCAN's structures, at 330, 330 and 330 eV. The structures were scaled by 0.990 for PBEsol, 1.018 for RPBE and 0.981 for LDA, which brings the pure host to that functional's own volume. There is no spin–orbit coupling, and no vibration or temperature. Neighbours are listed out to 3.56 Å, or to 1.22 times the nearest one's distance if that is more.", "known_errors": "Against measured intrinsic faults in eight fcc metals, three of them from compilations, the median error was 7% (11 mJ/m²) in r²SCAN, 9% in PBEsol and 21% in RPBE. Other stackings weren't checked, nor any hcp metal but Co. Cells half as long again moved 14 faults' energies by 1.2 mJ/m² (0.5%) on average, and at most by 9 (2.5%). A metal's expansion is an estimate, corrected by the finer mesh's stress and a guessed stiffness, and can differ by 0.05 Å from its relaxed structure's. The effect of strain or of carriers hasn't been checked against measurements.", "fault_energy_mJ_per_m2": {"r2SCAN": 13.4, "PBEsol": 15.9, "RPBE": 7.8, "LDA": 16.5}, "agreement": "The methods agree on the sign. They span 8.7, or 65% of their mean size.", "at_the_fault_r2SCAN": {"energy_for_each_cell_of_the_plane_meV": 6.2, "area_of_that_cell_ang2": 7.37, "on_the_coarser_mesh_mJ_per_m2": 7.3, "expansion_along_the_normal_ang": 0.03, "layers_by_cubic_or_hexagonal_stacking": "ccccchhcccc", "nearest_inequivalent_atoms": [{"element": "Au", "height_ang": -3.7, "stacking": "cubic", "neighbours_ang": "6 Au at 2.916, 3 Au at 2.975, 3 Au at 2.981", "bader_charge_e": 0.0}, {"element": "Au", "height_ang": -1.24, "stacking": "hexagonal", "neighbours_ang": "6 Au at 2.916, 3 Au at 2.981, 3 Au at 2.989", "bader_charge_e": 0.0}]}, "perfect_crystal_r2SCAN": {"space_group": "Fm-3m (225)", "unstrained_cell_to_which_the_indices_refer": {"a_ang": 4.124, "b_ang": 4.124, "c_ang": 4.124, "alpha": 90.0, "beta": 90.0, "gamma": 90.0}, "bulk_modulus_at_fixed_shape_and_sites_GPa": 154, "stress_xx_yy_zz_GPa_tension_positive": [3.6, 3.6, 4.8], "atoms": [{"element": "Au", "neighbours_ang": "6 Au at 2.916, 6 Au at 2.975", "bader_charge_e": 0.0}]}, "structure_r2SCAN": {"space_group": "P-3m1 (164)", "cell_ang": [[2.916, 0.0, 0.0], [1.458, 2.526, 0.0], [0.0, 0.0, 27.012]], "atoms_ang": ["Au 0.000 0.000 -0.015", "Au 2.916 1.684 2.438", "Au 1.458 0.842 4.891", "Au 0.000 0.000 7.344", "Au 2.916 1.684 9.796", "Au 1.458 0.842 12.256", "Au 2.916 1.684 14.727", "Au 1.458 0.842 17.187", "Au 0.000 0.000 19.639", "Au 2.916 1.684 22.092", "Au 1.458 0.842 24.545"]}, "run_times": ["r²SCAN relaxation of the perfect crystal, in the DFT code (1 atoms): 12 s on 8 vCPUs (AMD EPYC).", "r²SCAN relaxation of a fault, with single points of it and of the perfect crystal, in the DFT code (11 atoms): 179 s on 16 vCPUs (AMD EPYC).", "PBEsol search for the perfect crystal's volume, in the DFT code (1 atoms): 5 s on 8 vCPUs (AMD EPYC).", "PBEsol single points on r²SCAN's structures, in the DFT code (11 atoms): 70 s on 16 vCPUs (AMD EPYC).", "RPBE search for the perfect crystal's volume, in the DFT code (1 atoms): 5 s on 8 vCPUs (AMD EPYC).", "RPBE single points on r²SCAN's structures, in the DFT code (11 atoms): 68 s on 16 vCPUs (AMD EPYC).", "LDA search for the perfect crystal's volume, in the DFT code (1 atoms): 4 s on 8 vCPUs (AMD EPYC).", "LDA single points on r²SCAN's structures, in the DFT code (11 atoms): 71 s on 16 vCPUs (AMD EPYC)."]}